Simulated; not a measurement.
{"formula": "NaLiAl2Te4", "space_group": "I-4", "property": "lattice thermal conductivity", "of": {"temperature_K": 600}, "method": {"name": "the phonons' Boltzmann equation with three-phonon, four-phonon and isotope scattering, and wave-like tunnelling between branches, on forces from r²SCAN+rVV10", "program": "The DFT code, phono3py 4.13 and FourPhonon 1.3, with our own scripts for the force constants", "known_error": "In our tests near 300 K, some in PBEsol, crystals that were too anharmonic for this method or had imaginary modes came out at 0.3 to 4 times the measured value."}, "notes": ["Na and Li are ordered here on sites with like surroundings, over which a real sample may mix them at random. The conductivity is the ordered model's. Scattering by disorder is left out, so the disordered alloy's may be several times lower, above all where it mixes unlike masses.", "Wavevectors q are in the reciprocal axes of the conventional cell.", "The values leave out spin–orbit coupling.", "The remaining notes are on the crystal's structure and ground state.", "The gap in r²SCAN+rVV10 is typically 20 to 30% too narrow, by our tests.", "With spin–orbit coupling a gap in r²SCAN+rVV10 is usually too narrow, so it needn't be nearer the real one than the gap without."], "caution": "Some of these results are doubtful; see the notes after them.", "structure": {"cell": {"a": 6.75, "c": 11.151}, "sites": [["Na", "2a", 0, 0, 0], ["Li", "2c", 0, 0.5, 0.25], ["Al", "2b", 0, 0, 0.5], ["Al", "2d", 0, 0.5, 0.75], ["Te", "8g", 0.2123, 0.2387, 0.632]], "relaxed_in": "r²SCAN+rVV10", "starting_structure": "a calculated one from the Open Quantum Materials Database"}, "values": {"conductivity_W_per_m_K": null}, "ground_state": {"method": "r²SCAN+rVV10", "program": "dft", "energy_above_hull_meV_per_atom": 21, "magnetic_order": "none"}, "notes_on_the_results": {"notes": ["The conductivity isn't settled, since in displacements as large as thermal motion's at 600 K the cubic forces are 30.6% of the harmonic ones, and we trust force constants of the lattice at rest only up to 30%. The fitted force constants give no imaginary phonon.", "Its phonons' widths are on average 11.2% of their frequencies, where we trust this perturbation theory only up to 8%. Without four-phonon scattering, whose calculated rates are unsure once they are so high, the mean width would be 4.3%. The solution itself came to 0.75 W/(m K), as a mean over directions. That and the figures below may be far off, and count as no values. In our tests, crystals that were too anharmonic mostly came out at 0.4 to 0.9 times their measured conductivities, but CuI at 4 times. The force constants were fitted to the forces in 178 randomly displaced supercells, with Born charges found by perturbation theory with r²SCAN.", "By direction, the solution came to 0.77 W/(m K) in the plane of a and b, and 0.73 along c.", "The heat capacity is 1.28 MJ/(m³ K). In displacements as large as classical thermal motion's, the cubic forces are 31% of the harmonic ones. The strongest bonds set that figure, which says little of a loosely held atom. Over all the modes, most of which carry little heat, the phonons' widths are on average 11.2% of their frequencies, and would be 4.3% without four-phonon scattering. Four-phonon collisions make 38% of the scattering of those that carry the heat.", "Half of the heat is carried by phonons below 27 cm⁻¹, and nine tenths below 86, in a spectrum that reaches 357 and whose widest gap runs from 192 to 227. Half is carried by free paths of over 5.0 nm, in modes that hold 1.8% of the heat capacity. Half is carried by phonons that are faster than 1.5 km/s, and half by those that live longer than 3.6 ps. These medians follow whichever modes still carry the heat, so more scattering can raise them.", "By frequency, in steps of 20 cm⁻¹ from zero, the shares of the heat are 34, 26, 14, 14, 7 and 0%, with 5% above 120. By branch, counted from the lowest at each wavevector, the first 6 carry 24, 23, 16, 5, 6 and 4%, and the other 18 together 22%.", "These are the 8 modes with the largest shares of the heat on this mesh of 1,134 wavevectors, each with its number of equivalent wavevectors, its frequency, speed and lifetime, and their joint share: branch 3 at q = (1/9, 0, 1/7), ×8, 24 cm⁻¹, 3.3 km/s, 12 ps, 3.9%; branch 1 at q = (1/9, 0, 1/7), ×8, 9 cm⁻¹, 1.6 km/s, 48 ps, 3.8%; branch 1 at q = (1/9, 1/9, 1/7), ×8, 11 cm⁻¹, 2.3 km/s, 22 ps, 3.3%; branch 3 at q = (1/9, 0, 0), ×4, 19 cm⁻¹, 3.4 km/s, 12 ps, 2.8%; branch 2 at q = (1/9, 0, 0), ×4, 11 cm⁻¹, 2.0 km/s, 33 ps, 2.5%; branch 3 at q = (0, 0, 1/7), ×2, 12 cm⁻¹, 2.7 km/s, 43 ps, 2.2%; branch 2 at q = (1/9, 0, 1/7), ×8, 11 cm⁻¹, 2.0 km/s, 17 ps, 2.1%; branch 2 at q = (0, 0, 1/7), ×2, 8 cm⁻¹, 1.9 km/s, 71 ps, 1.9%. The modes nearest Γ also stand for the longer waves that the mesh misses, so their shares, and those of the lowest frequencies, depend on the mesh. The four-phonon rates are sampled at random, so the lifetime and share of a mode that is scattered mostly that way can be far off.", "It would be 57% higher without four-phonon scattering, the same with one isotope of each element, and the same by relaxation times, which treat every collision as resisting the flow. Tunnelling between modes gives 21% of it, or 0.16 W/(m K), which is left out of the shares of the heat above. Our own correction for the longest sound waves, which phono3py's mesh samples poorly, gives 8% of the conductivity. In grains of 100 nm, whose walls scatter every phonon, it is 0.66 W/(m K), or 88% as much. That includes 0.16 W/(m K) of tunnelling, which was calculated again with the walls' scattering added to the modes' widths. Of the heat in those grains, tunnelling aside, half is carried below 36 cm⁻¹ and nine tenths below 91, and the lowest three branches carry 56%. With tunnelling, the conductivity within such a grain is 0.68 W/(m K) along a, 0.68 along b and 0.61 along c. Tunnelling isn't calculated again for the mean values without four-phonon scattering and with one isotope of each element, but is held at 0.16 W/(m K).", "By the fitted force constants, the lowest optical mode at Γ is 43 cm⁻¹, with 90% of its kinetic energy on Te; and the lowest mode of the waves that double the cell, at q = (1/2, 0, 1/2), is 18 cm⁻¹, with 80% of its kinetic energy on Te and 13% on Na. Under 40 cm⁻¹ the fit can be off by tens of cm⁻¹, and can hide a weak instability. A mode can be low because its atoms are heavy, so these shares needn't show which atom is held most loosely.", "At 600 K its phonons are strongly damped. Heat then also shifts their frequencies, which is left out, and can change the value by a third or more.", "A separate calculation of its harmonic spectrum, by frozen waves, found no imaginary mode at its own wavevectors."]}, "run_times": {"this_property": ["Drawing of randomly displaced supercells: 2 s on 4 vCPUs (AMD EPYC).", "r²SCAN+rVV10 single point, 162 runs: from 6 s (40 atoms, 6 k-points) to 57 s (40 atoms, 9 k-points) on 16 vCPUs, summing to 38 min.", "r²SCAN+rVV10 single point, 20 runs (24 atoms, 9 k-points): 12 to 37 s each on 4 vCPUs (Intel Xeon), summing to 9.2 min.", "r²SCAN DFPT permittivity and Born charges with their ground state (8 atoms, 4×4×4 k-mesh, further k-points of its own for the field's response): 17 s on 16 vCPUs (Intel Xeon).", "phono3py and FourPhonon, phonon Boltzmann transport with three-phonon scattering and randomly sampled four-phonon processes, after a fit of force constants to given forces (8 atoms, 1,134 three-phonon q-points): 2.0 min on 16 vCPUs (Intel Xeon).", "Together these used 11 vCPU-hours."]}}